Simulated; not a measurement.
{"material": "amorphous SiO₂/largely crystalline HfO₂ with an oxide layer of 75% Nb and 25% Mg", "family": "dipole layers between amorphous silica and largely crystalline hafnia", "design": {"dopant": "Mg", "codopant": "Nb", "share": 75}, "added_cations_1e14_per_cm2": {"Mg": 1.81, "Nb": 5.44}, "method": "Learned potentials made this structure. NEP89 quenched the two films, and PET-MAD relaxed them, and then, with every mass set to 25 u, melted the middle of the stack at 5000 K, held it at 3200 K for 4.5 ps, cooled it to 1400 K in 9 ps and then to 100 K, and relaxed it. r²SCAN at 500 eV (PAW, Γ point, dipole correction) then relaxed it for up to 12 steps, towards 0.12 eV/Å. Atoms tagged 0 stayed where the potentials put them, and those tagged 2 moved as one body. The undoped stacks' and crystalline oxides' values were calculated beforehand in the DFT code, with the same PAW files. A threshold shift is the vacuum step of a blank, which is the same stack with a layer of HfO₂, less this stack's.", "check_against_measurements": "This method missed its check: for six elements, differences between mean shifts were 0.32 V off, where 0.25 was allowed and predicting no change gives 0.44. That supports a large change's direction, and not its size. The other quantities are unchecked. No measured shift was compared for Nb.", "limits": "There is no silicon channel, gate metal or fixed charge, and the layer was put at the interface by hand. The potentials have no explicit long-range electrostatics. PET-MAD's energies favour large dipoles more than r²SCAN's do, so it probably exaggerates differences between layers. The slab's free faces can set its gap. The melt's height is fixed by an assumed volume for each oxide, which the added thickness mostly repeats.", "note": "This is one small glass. Its step scatters from glass to glass by 0.6 to 1.2 V, depending on the layer, so only the mean of many is a prediction. A state's shares are as the DFT code divides it among the atoms, and another division would give other shares.", "zero_of_the_shifts": "The blank only adds HfO₂ to HfO₂, which should shift nothing, yet its vacuum step lies 0.26 ± 0.05 V from that of the stack with no layer, for an unknown cause. So the zero of these shifts is unsure by about that much, and those from the blank were mostly more negative than the measured ones. This layer's mean shift is negative from the blank and positive from the stack with no layer, so the calculation doesn't show which way it moves a threshold.", "threshold_shift_of_all_cells_V": {"mean": -0.23, "standard_error": 0.07, "cells": 128, "mean_from_the_stack_with_no_layer": 0.035}, "r2SCAN": {"vacuum_step_hafnia_less_silica_eV": -0.721, "slab_gap_eV": 3.438, "highest_filled_state_shares": {"O": 0.94, "Si": 0.0, "Hf": 0.05, "Nb": 0.01, "Mg": 0.0}, "lowest_empty_state_shares": {"O": 0.31, "Si": 0.0, "Hf": 0.05, "Nb": 0.64, "Mg": 0.0}, "threshold_shift_V": -0.013, "largest_force_left_eV_per_angstrom": 0.095, "dopants": {"Mg": {"effective_coordination_number": 4.77, "oxygen_bond_angstrom": 2.066, "share_of_its_oxygens_on_Si": 0.3, "share_of_its_oxygens_on_Hf": 0.6}, "Nb": {"effective_coordination_number": 5.03, "oxygen_bond_angstrom": 1.943, "share_of_its_oxygens_on_Si": 0.23, "share_of_its_oxygens_on_Hf": 0.54}}, "Si_O_Si_bridges": 43, "oxygens_on_one_Si": 9, "O_O_bonds": 0}, "structure_from_the_learned_potentials": {"cell_angstrom": [10.5, 10.5, 30.0], "elements": "O O Si O O O O O O O Si O O O Si Si O O Si Si O O Si Si O O Si O Si Si O Si Si Si Si Si O Si Si O Si O Si O O O O O Si O O O O O O Si O O O O O O O Si O O Si O O O O O O Hf Hf Hf O O O Hf O O O O O Hf O O O Hf Hf Hf O O O Hf O O O O O Hf O O O O O O O Hf O O O O Hf O Hf O O Hf Hf O O O Hf O O O O O Hf O Hf Hf Hf Hf O Hf O O O Hf O Hf O Nb Nb O Mg O O O Nb O Mg O O O O Nb O O O Nb O O Nb O O", "tags": "1010001011010010111101101000001110001111111110101111000010000010000101112211222121112211111212222121121221212212111112122111222222211112111222211111111111111111111111111", "positions_angstrom": [[8.346, 8.679, 10.351], [10.096, 2.97, 6.405], [0.895, 9.46, 11.52], [10.276, 7.886, 8.528], [8.275, 9.634, 7.885], [0.673, 5.413, 7.646], [8.34, 4.422, 10.926], [6.567, 9.819, 5.74], [1.196, 6.273, 10.079], [0.377, 0.198, 12.429], [7.968, 6.648, 6.754], [4.43, 4.072, 16.765], [10.433, 0.871, 7.949], [6.603, 4.826, 8.746], [8.632, 5.13, 12.442], [10.237, 1.318, 6.395], [7.433, 2.143, 18.73], [5.9, 0.757, 13.172], [10.411, 1.735, 12.486], [2.399, 5.625, 10.973], [8.426, 7.992, 5.898], [1.989, 5.522, 12.512], [2.838, 2.08, 12.859], [3.906, 7.888, 8.304], [3.675, 6.606, 11.044], [9.047, 0.356, 5.77], [1.273, 0.52, 8.78], [5.052, 3.951, 6.924], [8.095, 9.594, 6.272], [8.754, 8.41, 8.836], [7.444, 2.542, 9.747], [3.772, 8.215, 11.252], [3.119, 2.665, 10.013], [2.573, 0.771, 6.24], [4.541, 2.48, 7.375], [5.128, 10.182, 6.405], [2.36, 8.844, 11.795], [8.33, 3.045, 14.483], [8.678, 8.217, 11.873], [9.544, 7.72, 16.899], [6.648, 3.937, 10.127], [4.951, 8.593, 12.278], [0.978, 5.352, 13.742], [2.78, 4.217, 10.273], [7.165, 7.583, 20.672], [2.347, 10.496, 7.676], [3.738, 3.162, 13.673], [4.578, 6.407, 8.155], [8.943, 3.047, 10.098], [9.856, 2.131, 10.997], [5.728, 3.861, 11.376], [10.124, 4.853, 12.944], [7.896, 7.128, 8.323], [5.435, 1.147, 7.087], [3.135, 2.264, 6.579], [9.962, 4.317, 7.367], [3.501, 1.926, 11.388], [4.354, 2.448, 8.982], [2.32, 7.533, 8.065], [6.473, 6.124, 6.397], [8.878, 5.3, 6.644], [1.109, 0.936, 5.56], [4.074, 8.679, 9.72], [0.96, 6.769, 8.54], [9.624, 3.639, 8.814], [4.681, 8.892, 7.29], [5.628, 5.337, 7.547], [1.822, 1.913, 9.404], [3.78, 10.468, 5.481], [10.304, 8.316, 11.905], [9.184, 2.019, 13.495], [0.915, 9.98, 9.967], [5.727, 5.728, 22.508], [6.982, 2.226, 24.09], [5.994, 2.478, 16.902], [6.03, 2.114, 20.367], [8.45, 5.73, 22.695], [5.728, 2.227, 22.508], [5.69, 0.478, 24.465], [3.292, 3.719, 19.005], [5.688, 7.483, 24.464], [9.559, 0.82, 17.116], [1.701, 7.21, 20.208], [9.732, 3.994, 20.926], [0.435, 3.979, 24.456], [9.566, 7.479, 22.983], [9.528, 5.844, 18.894], [9.718, 7.465, 20.854], [6.956, 4.001, 20.404], [0.103, 2.427, 16.787], [8.087, 0.184, 18.314], [6.984, 9.225, 24.09], [7.186, 0.288, 20.272], [3.202, 2.23, 22.704], [5.73, 9.224, 22.506], [9.565, 3.979, 22.982], [0.436, 0.478, 24.457], [2.114, 9.469, 19.318], [8.452, 9.228, 22.696], [4.512, 3.869, 20.827], [7.781, 9.128, 12.828], [4.314, 7.482, 22.994], [4.539, 7.501, 20.81], [8.132, 7.477, 24.513], [2.877, 3.979, 24.516], [1.308, 9.44, 15.541], [5.689, 3.981, 24.465], [7.103, 8.764, 18.296], [8.129, 3.979, 24.508], [1.727, 9.228, 24.09], [4.214, 1.789, 15.795], [0.435, 7.479, 24.457], [4.686, 9.26, 18.902], [4.018, 5.671, 19.068], [5.64, 5.692, 20.342], [3.566, 10.268, 17.096], [0.525, 2.411, 20.348], [0.478, 5.723, 22.5], [9.431, 9.179, 19.067], [1.728, 5.726, 24.088], [6.984, 5.729, 24.089], [2.24, 1.895, 19.525], [4.648, 0.5, 20.878], [4.793, 2.256, 18.72], [9.565, 0.48, 22.984], [3.2, 9.231, 22.704], [2.876, 0.479, 24.519], [3.201, 5.73, 22.702], [0.475, 2.227, 22.502], [8.131, 0.477, 24.511], [4.316, 0.48, 22.995], [10.255, 0.549, 20.77], [0.412, 5.714, 20.411], [0.498, 9.142, 20.349], [5.918, 9.231, 20.435], [4.316, 3.981, 22.993], [1.85, 7.187, 17.42], [8.182, 4.157, 18.791], [6.631, 8.919, 15.341], [0.477, 9.224, 22.502], [8.448, 2.228, 22.696], [1.729, 2.228, 24.088], [2.874, 7.479, 24.517], [3.273, 7.673, 18.914], [1.668, 1.714, 15.645], [0.644, 7.735, 16.158], [5.311, 9.171, 16.755], [1.277, 2.574, 12.736], [3.463, 0.407, 19.124], [7.74, 4.271, 13.492], [4.363, 9.492, 14.917], [10.038, 3.027, 18.62], [3.088, 3.349, 15.734], [6.416, 0.444, 17.134], [5.69, 2.791, 13.125], [9.411, 3.45, 15.604], [2.914, 0.63, 13.54], [8.276, 6.664, 12.201], [1.731, 4.247, 20.19], [8.339, 7.455, 19.17], [1.984, 3.496, 17.362], [4.547, 7.584, 17.118], [1.677, 4.44, 14.862], [6.019, 9.536, 13.594], [6.893, 2.475, 14.946], [7.2, 4.019, 17.129], [2.798, 0.111, 15.406], [0.586, 6.717, 14.525], [7.024, 5.999, 18.825]]}, "structure_after_r2SCAN": {"cell_angstrom": [10.5, 10.5, 30.0], "elements": "O O Si O O O O O O O Si O O O Si Si O O Si Si O O Si Si O O Si O Si Si O Si Si Si Si Si O Si Si O Si O Si O O O O O Si O O O O O O Si O O O O O O O Si O O Si O O O O O O Hf Hf Hf O O O Hf O O O O O Hf O O O Hf Hf Hf O O O Hf O O O O O Hf O O O O O O O Hf O O O O Hf O Hf O O Hf Hf O O O Hf O O O O O Hf O Hf Hf Hf Hf O Hf O O O Hf O Hf O Nb Nb O Mg O O O Nb O Mg O O O O Nb O O O Nb O O Nb O O", "tags": "1010001011010010111101101000001110001111111110101111000010000010000101112211222121112211111212222121121221212212111112122111222222211112111222211111111111111111111111111", "positions_angstrom": [[8.345, 8.723, 10.337], [10.096, 2.97, 6.405], [0.897, 9.442, 11.514], [10.276, 7.886, 8.528], [8.275, 9.634, 7.885], [0.673, 5.413, 7.646], [8.308, 4.376, 10.879], [6.567, 9.819, 5.74], [1.192, 6.275, 10.076], [0.34, 0.169, 12.422], [7.968, 6.648, 6.754], [4.382, 4.177, 16.672], [10.433, 0.871, 7.949], [6.603, 4.826, 8.746], [8.626, 5.141, 12.361], [10.237, 1.318, 6.395], [7.408, 2.304, 18.649], [5.902, 0.756, 13.122], [10.372, 1.709, 12.434], [2.399, 5.629, 10.967], [8.426, 7.992, 5.898], [2.009, 5.555, 12.512], [2.794, 2.099, 12.795], [3.906, 7.888, 8.304], [3.685, 6.598, 11.009], [9.047, 0.356, 5.77], [1.273, 0.52, 8.78], [5.052, 3.951, 6.924], [8.095, 9.594, 6.272], [8.754, 8.41, 8.836], [7.408, 2.518, 9.681], [3.778, 8.205, 11.245], [3.107, 2.67, 9.992], [2.573, 0.771, 6.24], [4.541, 2.48, 7.375], [5.128, 10.182, 6.405], [2.364, 8.826, 11.792], [8.304, 3.092, 14.41], [8.678, 8.221, 11.846], [9.46, 7.795, 16.821], [6.638, 3.917, 10.11], [4.959, 8.567, 12.274], [0.94, 5.351, 13.689], [2.769, 4.22, 10.26], [7.117, 7.729, 20.579], [2.347, 10.496, 7.676], [3.682, 3.2, 13.59], [4.578, 6.407, 8.155], [8.908, 2.996, 10.051], [9.796, 2.052, 10.941], [5.706, 3.834, 11.348], [10.129, 4.868, 12.816], [7.896, 7.128, 8.323], [5.435, 1.147, 7.087], [3.135, 2.264, 6.579], [9.962, 4.317, 7.367], [3.494, 1.911, 11.349], [4.354, 2.448, 8.982], [2.32, 7.533, 8.065], [6.473, 6.124, 6.397], [8.878, 5.3, 6.644], [1.109, 0.936, 5.56], [4.077, 8.684, 9.716], [0.96, 6.769, 8.54], [9.624, 3.639, 8.814], [4.681, 8.892, 7.29], [5.628, 5.337, 7.547], [1.808, 1.93, 9.377], [3.78, 10.468, 5.481], [10.304, 8.292, 11.872], [9.159, 2.038, 13.449], [0.934, 9.979, 9.965], [5.678, 5.91, 22.402], [6.933, 2.408, 23.984], [5.963, 2.614, 16.824], [5.989, 2.277, 20.274], [8.401, 5.912, 22.589], [5.678, 2.409, 22.402], [5.641, 0.66, 24.358], [3.263, 3.882, 18.906], [5.639, 7.665, 24.358], [9.527, 0.967, 17.038], [1.656, 7.414, 20.18], [9.69, 4.181, 20.815], [0.386, 4.161, 24.35], [9.517, 7.661, 22.877], [9.494, 6.007, 18.798], [9.658, 7.638, 20.74], [6.908, 4.173, 20.289], [0.085, 2.553, 16.69], [8.052, 0.344, 18.239], [6.935, 9.407, 23.984], [7.143, 0.449, 20.188], [3.153, 2.412, 22.598], [5.681, 9.406, 22.4], [9.515, 4.161, 22.876], [0.387, 0.66, 24.351], [2.048, 9.649, 19.2], [8.403, 9.41, 22.59], [4.471, 4.031, 20.721], [7.793, 9.102, 12.837], [4.265, 7.664, 22.888], [4.49, 7.678, 20.709], [8.082, 7.659, 24.407], [2.827, 4.161, 24.41], [1.284, 9.432, 15.46], [5.639, 4.163, 24.359], [7.04, 8.925, 18.241], [8.08, 4.161, 24.402], [1.678, 9.41, 23.984], [4.218, 1.869, 15.681], [0.385, 7.661, 24.351], [4.626, 9.414, 18.822], [3.983, 5.838, 18.983], [5.611, 5.861, 20.238], [3.532, 10.421, 17.03], [0.483, 2.596, 20.241], [0.429, 5.905, 22.394], [9.39, 9.323, 18.948], [1.679, 5.908, 23.982], [6.934, 5.911, 23.983], [2.212, 2.064, 19.474], [4.608, 0.668, 20.775], [4.759, 2.396, 18.629], [9.516, 0.662, 22.878], [3.15, 9.413, 22.598], [2.826, 0.661, 24.413], [3.151, 5.912, 22.596], [0.426, 2.409, 22.396], [8.082, 0.659, 24.405], [4.267, 0.662, 22.889], [10.195, 0.732, 20.639], [0.378, 5.892, 20.314], [0.446, 9.327, 20.244], [5.881, 9.391, 20.339], [4.267, 4.163, 22.887], [1.752, 7.257, 17.406], [8.148, 4.313, 18.685], [6.633, 9.026, 15.33], [0.428, 9.406, 22.396], [8.399, 2.41, 22.59], [1.68, 2.41, 23.982], [2.825, 7.661, 24.411], [3.209, 7.833, 18.863], [1.656, 1.739, 15.616], [0.57, 7.76, 16.103], [5.283, 9.291, 16.723], [1.233, 2.57, 12.631], [3.423, 0.578, 19.043], [7.738, 4.318, 13.426], [4.345, 9.552, 14.86], [10.006, 3.187, 18.504], [3.066, 3.38, 15.656], [6.382, 0.586, 17.079], [5.637, 2.767, 13.09], [9.379, 3.552, 15.509], [2.865, 0.661, 13.483], [8.252, 6.66, 12.086], [1.684, 4.438, 20.042], [8.309, 7.6, 19.081], [1.964, 3.569, 17.282], [4.482, 7.721, 17.052], [1.578, 4.379, 14.788], [6.022, 9.548, 13.571], [6.864, 2.535, 14.873], [7.166, 4.162, 17.022], [2.755, 0.121, 15.338], [0.528, 6.694, 14.501], [6.985, 6.164, 18.708]]}, "run_times": ["melt and quench of 2 cells with the learned potential PET-MAD, 64 runs (169 atoms): 3,470 to 7,090 s each on 4 vCPUs (AMD EPYC, Intel Xeon).", "r²SCAN relaxation, 128 runs (169 atoms): 114 to 1,054 s each on 16 vCPUs (AMD EPYC, Intel Xeon).", "HSE06 single point, 4 runs (169 atoms): 475 to 845 s each on 16 vCPUs (AMD EPYC, Intel Xeon)."]}